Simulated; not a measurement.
{"formula": "Ag2SiAs2", "space_group": "I-42d", "property": "piezoelectric response", "method": {"name": "r²SCAN, from the Berry phases and stresses of strained cells, the Born charges and the vibrations at Γ, at 0 K", "program": "dft", "known_error": "In our tests of r²SCAN on three crystals like wurtzite, d₃₃ was 2 to 20% from the measured one, and a soft crystal's coefficients, or those whose electrons' and atoms' parts largely cancel, can be much further off."}, "caution": "The crystal's structure or ground state is in some doubt; see the notes after the results.", "values": {"largest_longitudinal_e_C_per_m2": null, "largest_longitudinal_d_pC_per_N": null, "largest_shear_d_pC_per_N": null, "size_of_hydrostatic_d_pC_per_N": null, "largest_longitudinal_g_mV_m_per_N": null, "largest_thickness_coupling_k2_percent": null, "largest_shear_thickness_coupling_k2_percent": null, "largest_clamped_film_e31f_C_per_m2": null, "largest_harvesting_figure_GPa": null, "e_C_per_m2": null, "d_pC_per_N": null}, "structure": {"cell": {"a": 6.812, "c": 8.878}, "sites": [["Ag", "8d", 0.4434, 0.25, 0.125], ["Si", "4a", 0, 0, 0], ["As", "8d", 0.8255, 0.25, 0.125]], "relaxed_in": "r²SCAN", "starting_structure": "a guess, made by putting other elements into another crystal's structure, and relaxing or resizing it with learned potentials"}, "ground_state": {"method": "r²SCAN", "program": "dft", "energy_above_hull_meV_per_atom": 56, "magnetic_order": "none"}, "notes_on_the_results": {"notes": ["No reliable coefficients were found. A vibration at Γ is imaginary, at 38i cm⁻¹, so in r²SCAN the crystal would distort, unless zero-point motion or heat holds it. The response to a strain is given only at a minimum. That vibration's kinetic energy is 85% Ag and 15% As. Moving the atoms along the vibration at 38i cm⁻¹ would lower the space group to I-4.", "The remaining notes are on the crystal's structure and ground state.", "In r²SCAN, a gap as narrow as this crystal's is often half the real one, or less."]}, "run_times": {"this_property": ["r²SCAN DFPT Γ-point phonons, permittivity and Born charges with their ground state (10 atoms, 192 k-points, further k-points of its own for the field's response): 2.2 min on 16 vCPUs (Intel Xeon)."]}}